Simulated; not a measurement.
{"formula": "PdAuSn4", "space_group": "P4/mmm", "property": "plasma frequency and Fermi velocity", "method": {"name": "r²SCAN", "program": "The DFT code and BoltzTraP2 26.3.1", "known_error": "In our tests on 28 metals, its plasma frequencies missed the measured ones by 13% in the median and were mostly too high, most of all in the magnets Fe and FeSn, at 1.7 and 2.6 times the measured."}, "notes": ["BoltzTraP2 interpolated the bands from 6090 irreducible k-points. The sums over the Fermi surface are at 300 K, without spin–orbit coupling. The plasma frequency is Drude's, unscreened. All electrons are taken to have one mean free path λ, which isn't calculated. Correlations that make electrons heavier are left out.", "The remaining notes are on the crystal's structure and ground state.", "r²SCAN puts grey tin, the reference for Sn, about 0.1 eV per atom too far below white tin, the metal (against the real difference in Mehl et al., arXiv:2010.07168). So a metal's formation energy can be about 0.1 eV too high for each Sn atom, as our fit to measured intermetallics also finds, with a wide scatter. That changes its energy above the hull only where elemental Sn is a competing phase."], "structure": {"cell": {"a": 4.664, "c": 6.642}, "sites": [["Pd", "1a", 0, 0, 0], ["Au", "1d", 0.5, 0.5, 0.5], ["Sn", "4i", 0, 0.5, 0.2417]], "relaxed_in": "r²SCAN", "starting_structure": "a calculated one from the Alexandria database"}, "values": {"plasma_frequency_eV": 6.74, "rms_fermi_velocity_1e5_m_per_s": 10.2, "resistivity_times_mean_free_path_1e-16_ohm_m2": 11.5, "lowest_plasma_frequency_eV": 6.67, "highest_plasma_frequency_eV": 6.87, "resistivity_times_mean_free_path_along_best_axis_1e-16_ohm_m2": 11.1, "resistivity_times_mean_free_path_along_worst_axis_1e-16_ohm_m2": 11.7}, "ground_state": {"method": "r²SCAN", "program": "dft", "energy_above_hull_meV_per_atom": 34, "magnetic_order": "none"}, "notes_on_the_results": {"notes": ["The plasma frequency is 6.67 eV in the ab plane and 6.87 along c, with a root mean square of 6.74. On their own k-mesh, these sums have 0.40 states per eV and atom at the Fermi level.", "The resistivity times λ is 11.7 × 10⁻¹⁶ Ω m² in the ab plane and 11.1 along c, with a harmonic mean of 11.5."]}, "run_times": {"this_property": ["r²SCAN single point with band energies, 2 runs (6 atoms, 294 k-points): 11 s (bands at 60 k-points) and 11 s (bands at 144 k-points) on 4 vCPUs (AMD EPYC).", "r²SCAN single point with band energies, 12 runs (6 atoms, 294 k-points): from 6 s (bands at 320 k-points) to 22 s (bands at 2,030 k-points) on 16 vCPUs (AMD EPYC), summing to 2.4 min.", "BoltzTraP2, band interpolation and Boltzmann transport, 5 runs (6 atoms, 4 bands): from 9 s (356 irreducible k-points) to 38 s (2,250 irreducible k-points) on 4 vCPUs, summing to 83 s.", "BoltzTraP2, band interpolation and Boltzmann transport (6 atoms, 4 bands, 6,090 irreducible k-points): 2.6 min on 32 vCPUs (Intel Xeon).", "Together these used 2.1 vCPU-hours."]}}